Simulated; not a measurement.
{"formula": "Y2ScN3", "space_group": "P-3m1", "property": "point defect", "of": {"defect": "Ho on Y's site"}, "method": {"name": "HSE06 supercell at one k-point, with the atoms held where r²SCAN left them after a search in PBEsol, and corrected for its size, with the 4f electrons of Ho held in the core, as many as Ho³⁺ has", "program": "VASP 6.6.1, with our DFT code for the band gap and the permittivities, and pydefect 0.10.1 for the correction", "known_error": "This sort of defect wasn't checked systematically, but donors' levels deeper than 0.1 eV were 0.3 eV from measured ones on average, and anion vacancies' 0.5 eV; any level at which the 4f shell of Ho gains or loses an electron is missing, and so is any charge that needs one."}, "notes": ["Charges from +2 to −2 were calculated, in a supercell of 54 atoms whose images lie 10.1 Å apart. There, at one mean-value k-point, away from Γ, VASP relaxed 16 defect structures with PBEsol, and then, with r²SCAN, the best at each charge that the defect held. A relaxation stops, often at its first step in the second functional, once it is predicted to gain under 4 meV more in the first or 8 meV in the second, and that gain is counted. One that runs out of steps may have up to 50 meV left. The size correction (after Kumagai and Oba) uses a static permittivity of 67 to 70 by axis.", "VASP then ran HSE06 on one of the defect's structures and on the perfect cell, with the atoms held. Those are the states that were stable in r²SCAN or might become so, and the hybrid hasn't tested any other charge. The valence-band top is the perfect cell's highest level, moved by r²SCAN's step from its k-point to the true top, and the gap of 1.0 eV is HSE06's by our DFT code.", "The 4f electrons of Ho are held in the core, so any band edge, level or trapping that they would bring is left out.", "An electron that might trap itself beside it wasn't sought. Only the nearest neighbours are listed, so longer bonds may be left out."], "caution": "The crystal's structure or ground state is in some doubt; see the notes after the results.", "values": {"host_band_gap_eV": 0.99, "stable_charges": [0], "transition_levels": []}, "structure": {"cell": {"a": 3.373, "c": 8.256}, "sites": [["Y", "2d", "1/3", "2/3", 0.3266], ["Sc", "1a", 0, 0, 0], ["N", "1b", 0, 0, 0.5], ["N", "2d", "1/3", "2/3", 0.8458]], "relaxed_in": "r²SCAN", "starting_structure": "a calculated one from the Open Quantum Materials Database"}, "ground_state": {"method": "r²SCAN", "program": "our DFT code", "energy_above_hull_meV_per_atom": 51, "magnetic_order": "none"}, "notes_on_the_results": {"notes": ["The defect is neutral at every Fermi level, with no level found in the gap. No positive state was found to be stable in the gap. No negative state was found to be stable in the gap.", "Counting from the valence-band top, the study from r²SCAN's energies, in the same gap, has no level in the gap.", "At a charge of 0, it has 6 N at 2.41 Å, where Y had 6 N at 2.41 Å.", "The remaining notes are on the crystal's structure and ground state.", "In r²SCAN, a gap as narrow as this crystal's is often half the real one, or less."]}, "run_times": {"this_property": ["Our DFT code, r²SCAN single point (6 atoms, 144 k-points): 4 s on 4 vCPUs (Intel Xeon 6975P-C).", "Our DFT code, HSE06 single point with band energies (6 atoms, 243 k-points, bands at 1 k-point): 21 s on 16 vCPUs (AMD EPYC).", "Our DFT code, r²SCAN single point with band energies (6 atoms, 243 k-points, bands at 4 k-points): 7 s on 4 vCPUs (Intel Xeon Platinum 8488C).", "Our DFT code, r²SCAN DFPT Γ-point phonons, permittivity and Born charges with their ground state (6 atoms, 243 k-points, 1,125-point k-mesh for the density and further k-points of its own for the field's response): 87 s on 4 vCPUs (AMD EPYC 9R45).", "pydefect, finite-size charge corrections, 15 runs: 1 to 2 s each on 4 vCPUs (AMD EPYC), summing to 23 s.", "Its runs, timed or not, include those on the perfect crystal, and the semilocal search for the defect's structures."]}}